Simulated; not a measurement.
{"formula": "MgSe2O5", "space_group": "Pbcn", "property": "point defect", "of": {"defect": "Cu on Mg's site"}, "method": {"name": "r²SCAN supercell at one k-point, searched from several starting structures in PBEsol, corrected for its size, and set against HSE06's band edges", "program": "VASP 6.6.1, with our DFT code for the band edges and the permittivity, and pydefect 0.10.1 for the correction", "known_error": "Twenty-four acceptors' levels were 0.26 eV from measured ones on average, and mostly too deep; formation energies were 0.5 eV off for Schottky and Frenkel pairs, nearly all in halides, and a like calculation of neutral oxygen vacancies was 0.8 eV off."}, "notes": ["Charges from +1 to −3 were calculated, in a supercell of 128 atoms whose images lie 12.4 Å apart. There, at one mean-value k-point, away from Γ, VASP relaxed 19 defect structures with PBEsol, and then, with r²SCAN, the best at each charge that the defect held. A relaxation stops, often at its first step in the second functional, once it is predicted to gain under 4 meV more in the first or 8 meV in the second, and that gain is counted. One that runs out of steps may have up to 50 meV left. The size correction (after Kumagai and Oba) uses a static permittivity of 6.8 to 11.4 by axis.", "Where Cu has a partly filled d or f shell, its levels are less sure, since r²SCAN misplaces such a shell.", "Each charge's spin was chosen at a k-point that splits degenerate levels, and in PBEsol unless another came close there, so a higher one may be the true one. Only the nearest neighbours are listed, so longer bonds may be left out. HSE06 often makes so wide a gap too narrow, by a few tenths of an eV or, in the widest, by over 2 eV, so levels may lie further from one edge or both than is given, and one just inside the true gap may be missed. The edges' error also passes into the formation energies of charged states, and of those with a shallow or localised carrier.", "The remaining notes are on the crystal's structure and ground state.", "The gap in r²SCAN is typically 20 to 30% too narrow, by our tests."], "caution": "Some of these results are doubtful; see the notes after them.", "values": {"host_band_gap_eV": 4.4, "stable_charges": [1, 0, -1], "further_charges_may_be_stable": true, "transition_levels": [{"charges": "+1/0", "above_valence_band_eV": 0.66, "below_conduction_band_eV": 3.73}, {"charges": "0/-1", "above_valence_band_eV": 2.71, "below_conduction_band_eV": 1.68}], "formation_energy_with_fermi_level_at_valence_band_top_eV": {"+1": -0.26, "0": 0.4, "-1": 3.12}, "formation_energy_with_fermi_level_in_mid_gap_eV": 0.4, "growth_for_these_energies": {"favours_the_defect": "most", "chemical_potentials_from_elements_at_0_K_eV": {"Cu": -0.59, "Mg": -5.72}, "in_equilibrium_with": ["solid CuSe₂O₅ from the Materials Project"]}, "unpaired_electrons": {"+1": 2, "0": 1, "-1": 0}, "capture_of_a_carrier": {"charge_before": -1, "captures": "hole", "zero_phonon_line_eV": 2.71, "relaxation_energy_eV": 0.72, "mean_phonon_energy_meV": 61, "huang_rhys_factor": 11.8, "classical_barrier_to_nonradiative_capture_eV": 1.39, "emission_peak_if_radiative_eV": 2.0, "emission_width_at_300_K_eV": 0.54}}, "structure": {"cell": {"a": 6.825, "b": 10.39, "c": 6.044}, "sites": [["Mg", "4c", 0, 0.0601, 0.25], ["Se", "8d", 0.1329, 0.3456, 0.0304], ["O", "4c", 0, 0.4315, 0.25], ["O", "8d", 0.1576, 0.0679, 0.5477], ["O", "8d", 0.1912, 0.2086, 0.1572]], "relaxed_in": "r²SCAN", "starting_structure": "a calculated one from the Materials Project"}, "ground_state": {"method": "r²SCAN", "program": "our DFT code", "energy_above_hull_meV_per_atom": 0, "magnetic_order": "none"}, "notes_on_the_results": {"notes": ["Aligned by the mean electrostatic potential, HSE06's valence-band top lies 0.53 eV below r²SCAN's, and its conduction-band bottom 0.37 eV above r²SCAN's, whose gap is 3.50 eV with the supercell's settings. Unless it is said below, a deep level stays put while those edges move, so its depth changes by that edge's shift.", "At a charge of −1, it has 6 O at 2.11 to 2.25 Å, where Mg had 6 O at 2.10 Å. At a charge of 0, with one unpaired electron and 74% of the atoms' spin on one Cu, it has 6 O at 1.98 to 2.17 Å, where Mg had 6 O at 2.10 Å. At a charge of +1, with two unpaired electrons and 49% of the atoms' spin on one Cu, it has 6 O at 2.01 to 2.06 Å, where Mg had 6 O at 2.10 Å. At a charge of −3, it has 6 O at 2.09 to 2.34 Å, where Mg had 6 O at 2.10 Å, and one O atom has moved 1.2 Å off its site.", "At a charge of −1 the defect can capture a hole from the valence-band top, which frees 2.71 eV. The atoms then move, by 2.7 amu^½ Å in mass-weighted distance, and give 0.72 eV to phonons, so the emission peaks at 2.00 eV. Of that relaxation, 0.27 eV is the correction for the cell's size, mostly for the ions' polarisation beyond it. The motion and its forces are only those within the cell. By the forces that set off that motion, the phonons' mean energy is 61 meV, and so the Huang–Rhys factor is 12. That makes the band 0.49 eV wide at half its height in the cold, and 0.54 eV at 300 K. The two states' parabolas cross 1.4 eV up, which is the classical barrier to capture without light. Any error in HSE06's gap passes into these energies. Stiff modes rule the phonons' mean energy, so the Huang–Rhys factor is a lower bound. In our tests in GaN, this method's emission peaks were 0.15 to 0.9 eV too low.", "At a charge of −3, but for the move of the conduction-band bottom to HSE06's, electrons are bound hardly more deeply than in the perfect crystal, if at all, and may lie on the host. So that charge isn't counted. Whether a charge more negative than −1 is stable isn't known, since that turns on an energy that this method can't give.", "These numbers aren't settled, and are only for information. With the Fermi level at the valence-band top, the formation energy came out at 7.06 eV at a charge of −2 and 10.50 eV at −3. Counted from the valence-band top, the runs put the level (−1/−3) at 3.69 eV.", "O₂ is taken as no richer than at 1000 K and 1 bar, and all else is at 0 K. With the Fermi level less than 0.26 eV above the valence-band top, or less than 1.28 eV below the conduction-band bottom, its energy is below zero, so it would form until it had pushed the Fermi level back."]}, "run_times": {"this_property": ["Our DFT code, r²SCAN single point (32 atoms, 24 k-points): 16 s on 4 vCPUs (AMD EPYC).", "Our DFT code, HSE06 single point with band energies (32 atoms, 18 k-points, bands at 1 k-point): 92 s on 16 vCPUs (AMD EPYC).", "Our DFT code, r²SCAN single point with band energies (32 atoms, 75 k-points, bands at 4 k-points): 11 s on 16 vCPUs (AMD EPYC).", "Our DFT code, r²SCAN DFPT Γ-point phonons, permittivity and Born charges with their ground state (32 atoms, 24 k-points, further k-points of its own for the field's response): 2.1 min on 16 vCPUs (AMD EPYC).", "pydefect, finite-size charge corrections, 22 runs: 2 to 3 s each on 4 vCPUs, summing to 62 s.", "Its runs, timed or not, include those on the perfect crystal, and any on an element, but not those behind its hull of competing phases."]}}